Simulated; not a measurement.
{"formula": "Cr3Ga", "space_group": "P4/mmm", "property": "band gap", "method": {"name": "HSE06, without phonons or spin–orbit coupling", "program": "dft", "known_error": "In our tests HSE06 closed several narrow gaps, of up to 0.3 eV, and an optical one of 0.75 eV. A zero can also be false where the real crystal has a lower symmetry."}, "notes": ["The remaining notes are on the crystal's structure and ground state.", "r²SCAN puts the magnetic metals Cr, Fe and Co too low in energy beside many of their compounds, so one that has been made can seem unstable, most of all where that element is among its competing phases.", "r²SCAN can give a metal moments that are too large, or that the real one lacks, and can choose the wrong order.", "r²SCAN's large moments on Cr made several metals' volumes over 5% too large in our tests."], "structure": {"cell": {"a": 4.236, "c": 3.027}, "sites": [["Cr", "1a", 0, 0, 0], ["Cr", "2e", 0, 0.5, 0.5], ["Ga", "1c", 0.5, 0.5, 0]], "relaxed_in": "r²SCAN", "starting_structure": "a calculated one from the Alexandria database"}, "values": {"band_gap_eV": 0.0}, "ground_state": {"method": "r²SCAN", "program": "dft", "energy_above_hull_meV_per_atom": 33, "band_gap_eV": 0.0, "magnetic_order": "ferrimagnetic"}, "notes_on_the_results": {"notes": ["Neither spin has a gap at the Fermi level in HSE06."]}, "run_times": {"this_property": ["HSE06 single point with band energies (4 atoms, 250 k-points, bands at 12 k-points, spin-polarised): 18 s on 16 vCPUs (Intel Xeon).", "HSE06 single point (4 atoms, 250 k-points, spin-polarised): 14 s on 16 vCPUs (Intel Xeon).", "Together these used 8.5 vCPU-minutes."]}}